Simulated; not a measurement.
{"formula": "Rb3Y2PuSe6", "space_group": "C2/m", "property": "orbital make-up of the electronic states", "method": {"name": "r²SCAN+rVV10, with Löwdin's projections of the states", "program": "our DFT code", "known_error": "In our tests on 61 crystals, our DFT code and VASP agreed within 0.05 eV on a centre and 1 point on a share nine times in ten, but another choice of orbitals often changes a share by 10 to 60% of itself, and typically moves a centre by 0.1 eV, or by 0.3 for an early metal's d and 0.7 for a metal's p."}, "notes": ["Our DFT code projects the states on free atoms' orbitals, made orthogonal by Löwdin's method, and our own script averages over energy, so counts and shares are approximate.", "A shell's centre is the mean energy of the middle 80% of its filled states, over all its element's atoms, and its marks are the means around their 10% and 90% points. Its count includes its share of the bonds, so a formally empty shell has one too.", "Energies are from the valence-band top, and states are counted down to −12 eV, or −17 for Rb 4p, Y 4d, Pu 6d and Se 4p. A shell may have gaps between its marks, so its centre is a mean and needn't be a level. Weight in a distant band can pull a mark far out, and the centre too.", "In reality the 5f states of Pu are much changed by spin–orbit coupling and by correlation, which are left out, so their figures are only a rough guide.", "The shares of the highest filled and the lowest empty state are means over any states that are degenerate with them. Those within 0.3 eV can differ, since a flatter band nearby can outweigh that state.", "The rest of the states lies in shells that aren't named, such as most elements' outer s, or in no orbital, as between the atoms. Most metals' empty p shells aren't projected on, so their neighbours' counts and shares take in part of that weight.", "The d shells of Y and Pu are wide enough to take in part of the neighbours' states, so their weight in the filled states can be too high.", "These states are calculated without spin–orbit coupling, which would split Rb 4p and Se 4p.", "The remaining notes are on the crystal's structure and ground state.", "A partly filled 5f shell has several states in r²SCAN, and a calculation can end in one that is up to 0.1 eV per atom above the lowest, with another gap and another ranking of the magnetic orders.", "r²SCAN puts the filled 5f levels of plutonium too high and the empty ones too low, so the real gap may be much wider than r²SCAN's.", "With spin–orbit coupling a gap in r²SCAN+rVV10 is usually too narrow, so it needn't be nearer the real one than the gap without.", "r²SCAN+rVV10 can choose the wrong magnetic order, or give one to a crystal that really has none."], "caution": "The crystal's structure or ground state is in some doubt; see the notes after the results.", "values": {"filled_shells": {"Rb 4p": {"electrons_per_atom": 6.0, "centre_eV": -11.31, "lower_mark_eV": -11.8, "upper_mark_eV": -11.1}, "Y 4d": {"electrons_per_atom": 1.7, "centre_eV": null, "lower_mark_eV": null, "upper_mark_eV": -1.9}, "Pu 6d": {"electrons_per_atom": 2.0, "centre_eV": null, "lower_mark_eV": null, "upper_mark_eV": -2.0}, "Pu 5f": {"electrons_per_atom": 5.3, "centre_eV": -0.57, "lower_mark_eV": -1.9, "upper_mark_eV": 0.0}, "Se 4p": {"electrons_per_atom": 4.8, "centre_eV": -2.33, "lower_mark_eV": -3.4, "upper_mark_eV": -1.4}}, "shares_within_0.3_eV_of_the_valence_band_top_percent": {"Pu 5f": 91, "Se 4p": 7, "Y 4d": 1, "the rest": 1}, "shares_within_0.3_eV_of_the_conduction_band_bottom_percent": {"Pu 5f": 87, "Se 4p": 7, "Y 4d": 3, "the rest": 2}, "shares_of_the_highest_filled_state_percent": {"Pu 5f": 96, "Se 4p": 4}, "shares_of_the_lowest_empty_state_percent": {"Pu 5f": 88, "Y 4d": 5, "Se 4p": 4, "the rest": 2}, "other_spins_edge_below_the_valence_band_top_eV": 0.96, "other_spins_edge_above_the_conduction_band_bottom_eV": 0.59, "top_and_bottom_have_opposite_spins": false}, "structure": {"cell": {"a": 7.362, "b": 12.703, "c": 8.254, "beta": 107.27}, "sites": [["Rb", "2a", 0, 0, 0], ["Rb", "4g", 0, 0.3342, 0], ["Y", "4h", 0, 0.1667, 0.5], ["Pu", "2d", 0, 0.5, 0.5], ["Se", "4i", 0.227, 0, 0.6982], ["Se", "8j", 0.2356, 0.3309, 0.6983]], "relaxed_in": "r²SCAN+rVV10", "starting_structure": "a calculated one from the Alexandria database"}, "ground_state": {"method": "r²SCAN+rVV10", "program": "our DFT code", "energy_above_hull_meV_per_atom": 0, "magnetic_order": "ferromagnetic", "kind_of_order_is_decided_in_this_method": false}, "notes_on_the_results": {"notes": ["Part of Y 4d lies far down, among the s bands, which pull its lower mark down to −11.1 eV, and can pull its centre too, which comes out at −3.29 eV, so neither is given as a value.", "Part of Pu 6d lies far down, among the s bands, which pull its lower mark down to −12.6 eV, and can pull its centre too, which comes out at −4.43 eV, so neither is given as a value.", "The highest energy at which Rb 4p holds most of the states is −10.88 eV, and the next band begins 6.85 eV above that.", "The remaining notes are on the crystal's structure and ground state.", "The ground state's moments on plutonium are the spins alone, without the orbital moments that spin–orbit coupling brings. The real moments on plutonium, and their order, may be quite different, or they may vanish.", "The magnetic order is undecided, since the lowest states are too close to rank with confidence."]}, "run_times": {"this_property": ["Our DFT code, r²SCAN+rVV10 single point with density of states (12 atoms, 100 k-points, 567-point k-mesh for the density of states, spin-polarised): 2.7 min on 16 vCPUs (Intel Xeon)."]}}